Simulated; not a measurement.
{"title": "CH₃* + H* → CH₄(g), at two bonded surface atoms (Si–CH₃ and Si–H) on otherwise H-covered Si(110)", "sort": "recombinative desorption", "process": "epitaxy on Si from the vapour, or its doping, pretreatment or contamination", "equation": "CH₃* + H* → CH₄(g)", "surface": "H-covered Si(110): unreconstructed. Each dangling bond bears H, except at the reacting site. The site is two bonded surface atoms (Si and Si), of which the first bears CH₃ and the second H. In the equation, * marks a group on the surface.", "series": [{"series": "recombinative desorption, as the reaction changes (crystal: Si; face: (110); cover of the other sites: H; site: two bonded surface atoms)", "what_changes": "the reaction", "here": "CH₃* + H* → CH₄(g), at two bonded surface atoms (Si–CH₃ and Si–H)"}, {"series": "recombinative desorption, as the face changes (reaction: CH₃* + H* → CH₄(g); crystal: Si; cover of the other sites: H)", "what_changes": "the face", "here": "(110), at two bonded surface atoms (Si–CH₃ and Si–H)"}, {"series": "recombinative desorption, as the crystal changes (reaction: CH₃* + H* → CH₄(g); face: (110); cover of the other sites: H; site: two bonded surface atoms)", "what_changes": "the crystal", "here": "Si, at two bonded surface atoms (Si–CH₃ and Si–H)"}, {"series": "recombinative desorption, as the site changes (reaction: CH₃* + H* → CH₄(g); crystal: Si; face: (110); cover of the other sites: H)", "what_changes": "the site", "here": "at two bonded surface atoms (Si–CH₃ and Si–H)"}, {"series": "recombinative desorption, as the site's atoms change (reaction: CH₃* + H* → CH₄(g); crystal: Si; face: (110); cover of the other sites: H; site: two bonded surface atoms)", "what_changes": "the site's atoms", "here": "at two bonded surface atoms (Si–CH₃ and Si–H)"}], "method": {"slab": "The slab has 5 atomic layers, and was built at the bulk's r²SCAN+rVV10 lattice constants. Its lowest layer is held, as is the underside's ending of H. The top's reconstruction and cover were chosen, and weren't tested against others. For this record DFT relaxed all but the 24 held atoms of the slab's 87 (Si₆₀CH₂₆), in a periodic cell of 11.53 by 10.87 Å at 90° (1.25 nm²) that is 25 Å high.", "dft": "Plane-wave PAW DFT in our DFT code, with a cutoff of 510 eV (around which the plane waves fade out), a 2×2 mesh of k-points shifted from Γ by 0.5 and 0.5 of a step, Gaussian smearing of 0.02 eV and a dipole correction. Each gas is one molecule in a box, at the same cutoff. Structures were converged on r²SCAN+rVV10's own forces, to 0.03 eV/Å unless a doubt says otherwise, by our optimiser, in which a learned potential only chooses the next point. Each energy is then a single point with a search for lower electronic states, magnetic ones included. The values in HSE06-D3(BJ), rev-vdW-DF2 and RPBE are such single points on r²SCAN+rVV10's structures, and not those methods' own minima or saddles. RPBE has no dispersion term, so can put a state that dispersion binds, as it does a large adsorbed molecule, far too high.", "search": "Paths were searched with the potential PET-MAD (PET-MAD-S 1.6, learned from r²SCAN without spin), with D3(BJ) added. From 2 choices of reacting atoms it relaxed 95 poses with the bonds half made, tried to climb from 1 of them to saddles, and drove the bonds from 10 other starts, and found 9 paths, repeats included. One of the lowest paths was then tried in DFT. Each saddle has a negative curvature in DFT, and was followed down on both sides. A lower path, or another reaction altogether, may exist.", "clusters": "A value “on a cluster” is the slab's in HSE06-D3(BJ), plus the named method's less HSE06-D3(BJ)'s on CH16Si6, which is cut from each structure around the reacting atoms, with H on its 10 cut bonds. A gas is its own cluster. Those runs are our DFT code's, all-electron and scalar-relativistic, with the functionals in x2c-TZVPPall with added diffuse functions, and with no counterpoise correction. CCSD(T) is on restricted Hartree–Fock orbitals, with a frozen core and frozen natural orbitals, in x2c-TZVPPall, and MP2 adds the step to x2c-QZVPPall with diffuse functions, without extrapolating. Whatever the cluster leaves out, such as most of a molecule's binding by dispersion, stays the hybrid's. As a test of the cut, the change from r²SCAN+rVV10 to HSE06-D3(BJ) in the barrier differs by 0.02 eV between cluster and slab, or 1% of that value.", "zero_point_terms": "They are harmonic, from the vibrations of 13 atoms at and around the reacting bonds, with all the others held. Each is for r²SCAN+rVV10's own states, and needn't suit a method whose value is between others."}, "known_errors": ["This sort of step missed our check against measurements. Against 6 measured barriers to the desorption of H₂ from Si, Ge and diamond, and of HCl and HBr from Ge, with zero-point terms added and the lowest of our mechanisms for each, r²SCAN+rVV10 was off by 0.33 eV on average (15% of their mean size), and too high in 4. On the same structures the error was 0.34 eV (15%) in HSE06-D3(BJ), 0.43 eV (19%) in rev-vdW-DF2, 0.49 eV (21%) in RPBE. Of 8 differences over 0.3 eV between those cases, r²SCAN+rVV10 had the right sign in 8, and was off by 0.63 eV (39%) on average. Most of the references rest on desorption peaks with an assumed prefactor, and are uncertain by about 15%. The largest misses, on diamond, are each for one mechanism. ", "In 94 random steps of this kind, a second search with two to four times the tries found a path more than 0.1 eV lower, or one with no barrier, in 6, where barriers averaged 1.0 eV. Six slower ones hadn't ended, and neither search can find a mechanism that wasn't among its routes.", "On our structures, mostly of non-metals, VASP's single points repeated 133 of r²SCAN+rVV10's barriers to 0.008 eV on average (1% of their mean size), and 159 reaction energies to 0.012 eV (1%). A finer k-mesh moved such values by under 0.01 eV on average (under 1%), and by 0.17 eV at most.", "Energies are electronic ones, extrapolated to no smearing, with no zero-point, thermal or entropy terms and no spin–orbit coupling. They hold for this slab and coverage, and the slab's size wasn't varied for this case."], "reacting_bonds": {"site_and_mechanism": "the two groups join and leave", "bonds_to_form": ["C84–H83"], "bonds_to_break": ["Si5–C84", "Si2–H83"]}, "outcome": "One saddle was found on the path.", "values": [{"quantity": "barrier", "definition": "The energy of the saddle less that of the path's start.", "eV": {"r²SCAN+rVV10": 2.98, "CCSD(T) on a cluster": 3.26, "HSE06-D3(BJ)": 3.0, "rev-vdW-DF2": 2.84, "RPBE": 2.87, "ωB97M-V on a cluster": 3.26}, "agreement": "The slab's 3 methods with dispersion span 0.16 eV, or 5% of r²SCAN+rVV10's value.", "zero_point_term_to_add_eV": {"r²SCAN+rVV10": -0.1}}, {"quantity": "reverse barrier", "definition": "The energy of the saddle less that of the path's end.", "eV": {"r²SCAN+rVV10": 1.13, "CCSD(T) on a cluster": 1.41, "HSE06-D3(BJ)": 1.22, "rev-vdW-DF2": 1.22, "RPBE": 1.37, "ωB97M-V on a cluster": 1.4}, "agreement": "The slab's 3 methods with dispersion span 0.09 eV, or 8% of r²SCAN+rVV10's value.", "zero_point_term_to_add_eV": {"r²SCAN+rVV10": -0.11}}, {"quantity": "reaction energy", "definition": "The energy of the products apart less that of the surface before the step. It's negative where the step releases energy. The surface after is the lowest of 3 relaxed forms.", "eV": {"r²SCAN+rVV10": 1.96, "CCSD(T) on a cluster": 1.95, "HSE06-D3(BJ)": 1.93, "rev-vdW-DF2": 1.73, "RPBE": 1.31, "ωB97M-V on a cluster": 2.0}, "agreement": "The slab's 3 methods with dispersion agree on the sign, and span 0.23 eV, or 12% of r²SCAN+rVV10's value. RPBE, without dispersion, has the same sign as r²SCAN+rVV10.", "zero_point_term_to_add_eV": {"r²SCAN+rVV10": 0.0}}, {"quantity": "reaction energy before anything leaves", "definition": "The energy of the path's end less that of the surface before the step.", "eV": {"r²SCAN+rVV10": 1.8, "CCSD(T) on a cluster": 1.79, "HSE06-D3(BJ)": 1.73, "rev-vdW-DF2": 1.58, "RPBE": 1.44, "ωB97M-V on a cluster": 1.81}, "agreement": "The slab's 3 methods with dispersion agree on the sign, and span 0.22 eV, or 12% of r²SCAN+rVV10's value. RPBE, without dispersion, has the same sign as r²SCAN+rVV10.", "zero_point_term_to_add_eV": {"r²SCAN+rVV10": 0.02}}, {"quantity": "desorption energy of what leaves", "definition": "The energy of the products apart less that of the path's end. It includes the surface's relaxation afterwards, and no barrier to it was searched for.", "eV": {"r²SCAN+rVV10": 0.16, "CCSD(T) on a cluster": 0.16, "HSE06-D3(BJ)": 0.2, "rev-vdW-DF2": 0.16, "RPBE": -0.13, "ωB97M-V on a cluster": 0.19}, "agreement": "The slab's 3 methods with dispersion agree on the sign, and span 0.04 eV, or 25% of r²SCAN+rVV10's value. RPBE, without dispersion, has the opposite sign to r²SCAN+rVV10.", "zero_point_term_to_add_eV": {"r²SCAN+rVV10": -0.02}}], "rate_constants": {"about": "log₁₀ of rates in s⁻¹ over one saddle at one site, by harmonic transition-state theory. Each takes its method's energies, and r²SCAN+rVV10's quantum vibrations of the atoms that the zero-point terms cover, with those under 50 cm⁻¹ raised to that. The spread is that of the methods with dispersion. It isn't the whole error, since tunnelling, other paths, anharmonic motion and the other atoms' entropy are left out. None is given where a barrier is too low for the theory, or from a molecule that the method binds by under 3kT. They haven't been checked against measurements, and aren't rates of growth or etching.", "tables": [{"of": "From the path's start over the saddle.", "rates": [{"celsius": 400, "log10_per_second": {"r²SCAN+rVV10": -8.5, "CCSD(T) on a cluster": -10.5, "HSE06-D3(BJ)": -8.6, "rev-vdW-DF2": -7.4, "RPBE": -7.6, "ωB97M-V on a cluster": -10.6}, "spread_in_decades": 3.2}, {"celsius": 600, "log10_per_second": {"r²SCAN+rVV10": -3.4, "CCSD(T) on a cluster": -5.0, "HSE06-D3(BJ)": -3.6, "rev-vdW-DF2": -2.7, "RPBE": -2.8, "ωB97M-V on a cluster": -5.1}, "spread_in_decades": 2.4}, {"celsius": 800, "log10_per_second": {"r²SCAN+rVV10": -0.3, "CCSD(T) on a cluster": -1.6, "HSE06-D3(BJ)": -0.4, "rev-vdW-DF2": 0.4, "RPBE": 0.2, "ωB97M-V on a cluster": -1.6}, "spread_in_decades": 2.0}, {"celsius": 1000, "log10_per_second": {"r²SCAN+rVV10": 1.9, "CCSD(T) on a cluster": 0.8, "HSE06-D3(BJ)": 1.8, "rev-vdW-DF2": 2.4, "RPBE": 2.3, "ωB97M-V on a cluster": 0.8}, "spread_in_decades": 1.6}]}, {"of": "Backwards from the path's end over the saddle. The molecule can desorb instead, so this doesn't rank gases by how readily they react.", "rates": [{"celsius": 400, "log10_per_second": {"r²SCAN+rVV10": null, "CCSD(T) on a cluster": null, "HSE06-D3(BJ)": 2.1, "rev-vdW-DF2": null, "RPBE": null, "ωB97M-V on a cluster": null}}]}]}, "notes": ["HSE06-D3(BJ)'s values, and those on a cluster that build on them, are less sure, since the program warned of the saddle (dispersion reference change)."], "states": {"about": "All of these are r²SCAN+rVV10's, unless a key names another method. An atom's number is its place in the cell, and a bonded neighbour is any atom within about 1.3 times the sum of the covalent radii, which at a saddle can be a mere contact. Energies count from the surface before the step, with any arriving gas far away. An imaginary wavenumber is from DFT's curvature along a direction that the optimiser's model gave, so its size is a lower limit. Stiff vibrations are the harmonic ones above 1300 cm⁻¹, of the atoms around the reacting bonds alone. Bader's charges are left out where their basins were doubtful, and on a slab with covalent bonds between like atoms, where their signs can mislead. Löwdin's are on another scale, and are too positive by the electrons that their orbitals miss, as their mean shows. A slab's gap and edges are those of the whole thin slab at its k-points, surface states and underside included, so they aren't the material's own. Those points omit Γ, so they can overstate even the slab's gap, and serve only to compare states. Where a molecule has no bound empty level, its LUMO is a state of its box. The dipole is the whole cell's, and is positive where its positive end is on top.", "in_order": [{"state": "the surface before the step", "is": "a minimum", "energy_eV": 0.0, "lengths_Å": {"C84–H83": 3.78, "Si5–C84": 1.9, "Si2–H83": 1.5}, "stiff_vibrations_per_cm": [1443, 1444, 2135, 2137, 2142, 3029, 3109, 3133], "bonded_neighbours_Å": {"Si2": "H83 1.50, Si14 2.34, Si5 2.35, Si4 2.35", "Si5": "C84 1.90, Si2 2.35, Si3 2.35, Si17 2.36", "H83": "Si2 1.50", "C84": "H85 1.09, H87 1.09, H86 1.09, Si5 1.90"}, "loewdin_charges_e": {"Si2": 0.12, "Si5": 0.35, "H83": -0.05, "C84": -0.72, "mean of all atoms": 0.04}, "gap_eV": {"r²SCAN+rVV10": 2.06, "HSE06-D3(BJ)": 2.5}, "band_edges_from_the_vacuum_eV": {"r²SCAN+rVV10": {"highest_filled": -5.17, "lowest_empty": -3.1}, "HSE06-D3(BJ)": {"highest_filled": -5.4, "lowest_empty": -2.9}}, "dipole_e_Å": 0.09}, {"state": "the path's start", "is": "a minimum", "energy_eV": -0.04, "lengths_Å": {"C84–H83": 3.72, "Si5–C84": 1.89, "Si2–H83": 1.5}, "stiff_vibrations_per_cm": [1444, 1445, 2136, 2138, 2142, 3023, 3105, 3121], "bonded_neighbours_Å": {"Si2": "H83 1.50, Si14 2.34, Si5 2.34, Si4 2.35", "Si5": "C84 1.89, Si2 2.34, Si3 2.34, Si17 2.36", "H83": "Si2 1.50", "C84": "H85 1.09, H86 1.09, H87 1.09, Si5 1.89"}, "loewdin_charges_e": {"Si2": 0.12, "Si5": 0.36, "H83": -0.05, "C84": -0.72, "mean of all atoms": 0.04}, "gap_eV": {"r²SCAN+rVV10": 2.06, "HSE06-D3(BJ)": 2.5}, "dipole_e_Å": 0.08}, {"state": "the saddle", "is": "a saddle", "energy_eV": 2.94, "lengths_Å": {"C84–H83": 1.4, "Si5–C84": 2.11, "Si2–H83": 1.92}, "angles_deg": {"Si5–C84–H83": 54, "Si2–H83–C84": 157}, "imaginary_wavenumber_per_cm": 1245, "stiff_vibrations_per_cm": [1418, 1432, 1470, 2122, 2142, 2962, 3069, 3140], "bonded_neighbours_Å": {"Si2": "Si5 2.34, Si14 2.35, Si4 2.36", "Si5": "H83 1.72, C84 2.11, Si2 2.34, Si17 2.34, Si3 2.35", "H83": "C84 1.40, Si5 1.72", "C84": "H87 1.09, H86 1.09, H85 1.10, H83 1.40, Si5 2.11"}, "loewdin_charges_e": {"Si2": -0.22, "Si5": 0.37, "H83": 0.2, "C84": -0.67, "mean of all atoms": 0.04}, "gap_eV": {"r²SCAN+rVV10": 1.78, "HSE06-D3(BJ)": 2.19}, "dipole_e_Å": 0.17}, {"state": "the path's end", "is": "a minimum", "energy_eV": 1.8, "lengths_Å": {"C84–H83": 1.09, "Si5–C84": 3.45, "Si2–H83": 3.58}, "bonded_neighbours_Å": {"Si2": "Si5 2.28, Si4 2.38, Si14 2.41", "Si5": "Si2 2.28, Si17 2.33, Si3 2.34", "H83": "C84 1.09", "C84": "H83 1.09, H87 1.09, H86 1.09, H85 1.09"}, "loewdin_charges_e": {"Si2": -0.14, "Si5": 0.23, "H83": 0.21, "C84": -0.63, "mean of all atoms": 0.04}, "gap_eV": {"r²SCAN+rVV10": 1.07, "HSE06-D3(BJ)": 1.48}, "dipole_e_Å": -0.01}, {"state": "the surface after the step", "is": "a minimum", "stiff_vibrations_per_cm": [2136, 2160], "bonded_neighbours_Å": {"Si2": "Si5 2.28, Si4 2.37, Si14 2.41", "Si5": "Si2 2.28, Si17 2.32, Si3 2.34"}, "loewdin_charges_e": {"Si2": -0.14, "Si5": 0.22, "mean of all atoms": 0.04}, "gap_eV": {"r²SCAN+rVV10": 1.0, "HSE06-D3(BJ)": 1.41}, "band_edges_from_the_vacuum_eV": {"r²SCAN+rVV10": {"highest_filled": -5.14, "lowest_empty": -4.15}, "HSE06-D3(BJ)": {"highest_filled": -5.35, "lowest_empty": -3.94}}, "dipole_e_Å": -0.07}, {"state": "the leaving gas", "is": "a molecule of CH₄", "lengths_Å": {"C84–H83": 1.09}, "bonded_neighbours_Å": {"H83": "C84 1.09", "C84": "H85 1.09, H86 1.09, H83 1.09, H87 1.09"}, "loewdin_charges_e": {"H83": 0.21, "C84": -0.65, "mean of all atoms": 0.04}, "homo_lumo_gap_eV": {"r²SCAN+rVV10": 9.73, "HSE06-D3(BJ)": 10.18}}]}, "structures": {"about": "Positions in Å of the reacting groups and the atoms that hold them, with the vacuum along +z. The slab is periodic in its plane, so two bonded atoms may be printed a cell apart. The minima and saddles are r²SCAN+rVV10's.", "the path's start": "Si2 3.85 1.34 14.86; Si3 7.68 1.35 14.86; Si4 1.93 2.70 14.87; Si5 5.76 2.69 14.94; Si14 3.84 -0.01 12.95; Si17 5.76 4.07 13.02; H83 3.82 0.46 16.07; C84 5.76 3.60 16.59; H85 6.63 4.26 16.69; H86 4.86 4.20 16.71; H87 5.80 2.86 17.39", "the saddle": "Si2 3.81 1.18 15.04; Si3 7.68 1.34 14.83; Si4 2.00 2.68 14.86; Si5 5.67 2.55 14.66; Si14 3.84 -0.01 13.02; Si17 5.77 4.15 12.95; H83 4.93 2.24 16.18; C84 5.64 3.38 16.60; H85 6.28 4.19 16.23; H86 4.73 3.84 16.98; H87 6.20 2.86 17.38", "the path's end": "Si2 3.76 1.15 15.19; Si3 7.64 1.34 14.81; Si4 1.96 2.67 14.86; Si5 5.56 2.34 14.46; Si14 3.89 0.05 13.05; Si17 5.74 4.12 12.97; H83 5.00 3.35 17.72; C84 5.86 3.97 17.48; H85 5.82 4.27 16.43; H86 5.85 4.87 18.09; H87 6.78 3.42 17.67"}, "run_times": ["relaxations with the learned potential PET-MAD and D3(BJ) (87 atoms): 24 s on 8 vCPUs (AMD EPYC).", "search for the step's paths with the learned potential PET-MAD and D3(BJ) (87 atoms): 1,507 s on 16 vCPUs (AMD EPYC).", "r²SCAN+rVV10 relaxation in our DFT code, with the learned potential PET-MAD choosing the steps, 4 runs (82 to 87 atoms): 39 to 70 s each on 16 vCPUs (AMD EPYC).", "r²SCAN+rVV10 single point in our DFT code, with a search for lower electronic states, 8 runs (82 to 87 atoms): 91 to 173 s each on 16 vCPUs (AMD EPYC, Intel Xeon).", "r²SCAN+rVV10 search for saddles and their ends in our DFT code, with the learned potential PET-MAD choosing the steps (87 atoms): 1,029 s on 16 vCPUs (AMD EPYC).", "r²SCAN+rVV10 relaxation of a molecule in our DFT code, with the learned potential PET-MAD choosing the steps (5 atoms): 30 s on 8 vCPUs (AMD EPYC).", "r²SCAN+rVV10 single point of a molecule in our DFT code, with a search for lower electronic states (5 atoms): 30 s on 8 vCPUs (AMD EPYC).", "rev-vdW-DF2 single point of a molecule in our DFT code, with a search for lower electronic states (5 atoms): 16 s on 8 vCPUs (Intel Xeon).", "RPBE single point of a molecule in our DFT code, with a search for lower electronic states (5 atoms): 9 s on 8 vCPUs (Intel Xeon).", "HSE06-D3(BJ) single point of a molecule in our DFT code, with a search for lower electronic states (5 atoms): 17 s on 8 vCPUs (Intel Xeon).", "rev-vdW-DF2 single point in our DFT code, with a search for lower electronic states (87 atoms): 56 s on 16 vCPUs (AMD EPYC).", "RPBE single point in our DFT code, with a search for lower electronic states (87 atoms): 46 s on 16 vCPUs (Intel Xeon).", "HSE06-D3(BJ) single point in our DFT code, with a search for lower electronic states (87 atoms): 14 s on one H200.", "rev-vdW-DF2 single points on 4 structures in our DFT code, with a search for lower electronic states (87 atoms): 262 s on 16 vCPUs (AMD EPYC).", "RPBE single points on 4 structures in our DFT code, with a search for lower electronic states (87 atoms): 192 s on 16 vCPUs (AMD EPYC).", "HSE06-D3(BJ) single points on 4 structures in our DFT code, with a search for lower electronic states (87 atoms): 57 s on one H200.", "r²SCAN+rVV10 force constants by finite differences in our DFT code, 5 runs (82 to 87 atoms): 384 to 791 s each on 16 vCPUs (AMD EPYC).", "r²SCAN+rVV10 force constants by finite differences in our DFT code (5 atoms): 102 s on 8 vCPUs (AMD EPYC).", "single points of a molecule or a capped cluster in HSE06-D3(BJ), ωB97M-V, r²SCAN+rVV10, in a triple-zeta basis, in our DFT code, 6 runs (5 to 23 atoms): 14 to 101 s each on 8 vCPUs (AMD EPYC, Intel Xeon).", "CCSD(T) of a molecule or a capped cluster in a triple-zeta basis, with MP2 in a quadruple-zeta one, in our DFT code, 5 runs (18 to 23 atoms): 95 to 621 s each on 16 vCPUs (AMD EPYC, Intel Xeon).", "CCSD(T) of a molecule or a capped cluster in a triple-zeta basis, with MP2 in a quadruple-zeta one, in our DFT code (5 atoms): 9 s on 8 vCPUs (AMD EPYC)."]}